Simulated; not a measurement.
{"material": "amorphous Ge₄₆S₄₀Te₁₄", "nominal_atomic_percent": {"Ge": 46.0, "S": 40.0, "Te": 14.0}, "how_its_cells_were_made": "A learned potential (a NEP) cooled 6 melts of about 100 atoms (starting temperature 1200 K) at 0.7 K/ps, under 0.3 GPa, and another, PET-MAD, annealed them. VASP, in r²SCAN+rVV10 without spin, then relaxed each glass's atoms and volume at 0 K. The melts were cooled under a load, which was chosen to bring six trial glasses near their measured densities. So fast a quench leaves more disorder than a real glass has, and the composition may really crystallise or unmix.", "cell": "Number 6 of 6. One cell's values scatter about the glass's.", "atoms_in_the_cell": {"Ge": 46, "S": 40, "Te": 14}, "structure": {"method": "A learned potential's quench, last relaxed in r²SCAN+rVV10 by our DFT code.", "cubic_cell_side_angstrom": 13.757, "positions_angstrom": {"Ge": [[9.4, 0.99, 6.2], [7.32, 3.34, 13.56], [2.66, 9.66, 0.79], [3.38, 8.4, 6.21], [8.83, 12.67, 2.6], [12.4, 8.36, 11.9], [11.13, 13.35, 3.2], [11.92, 11.5, 4.68], [13.48, 1.78, 1.44], [8.61, 5.39, 5.97], [6.24, 4.22, 9.65], [9.67, 3.29, 12.51], [2.55, 13.44, 6.07], [12.0, 4.59, 4.94], [5.9, 8.53, 2.57], [2.62, 3.91, 1.25], [3.49, 2.53, 7.99], [5.53, 4.2, 3.09], [6.14, 8.36, 5.92], [5.21, 8.0, 13.09], [1.73, 10.84, 3.73], [11.59, 11.72, 12.77], [5.38, 3.72, 11.91], [2.18, 6.26, 10.3], [2.64, 12.08, 11.09], [3.79, 1.78, 11.73], [0.36, 7.46, 2.87], [11.52, 8.96, 9.55], [0.03, 1.82, 7.57], [11.22, 4.83, 11.23], [9.17, 10.89, 5.78], [12.69, 5.31, 8.62], [8.13, 10.82, 1.01], [1.15, 7.97, 12.0], [8.91, 3.0, 2.91], [0.64, 7.08, 7.61], [5.19, 8.37, 10.56], [4.98, 0.34, 1.63], [9.44, 9.8, 11.26], [7.78, 0.58, 10.7], [1.53, 1.25, 12.83], [2.3, 6.01, 3.77], [11.0, 5.82, 1.16], [7.75, 10.8, 9.59], [13.45, 3.61, 3.19], [0.1, 12.31, 7.83]], "S": [[10.84, 1.48, 4.3], [10.97, 11.96, 6.68], [2.41, 9.92, 12.19], [3.38, 6.13, 5.68], [1.85, 0.98, 1.32], [1.49, 3.49, 7.62], [5.54, 10.45, 9.72], [0.91, 10.96, 1.71], [11.86, 9.55, 13.69], [1.87, 3.66, 3.77], [3.93, 5.8, 2.15], [0.34, 0.37, 5.83], [9.0, 11.59, 12.81], [13.65, 0.55, 9.29], [10.04, 5.02, 3.91], [12.1, 0.03, 1.26], [7.48, 4.71, 1.67], [3.8, 1.02, 9.59], [13.49, 2.59, 13.12], [10.69, 6.08, 9.44], [11.32, 11.23, 10.44], [3.41, 7.93, 9.31], [7.94, 12.89, 8.79], [13.1, 3.94, 10.37], [3.01, 9.02, 3.87], [0.81, 13.0, 12.17], [6.51, 9.92, 4.32], [3.01, 12.67, 4.05], [4.65, 4.41, 8.07], [13.3, 5.42, 1.85], [10.33, 9.98, 4.07], [4.03, 1.36, 6.15], [13.69, 8.99, 8.68], [12.22, 6.18, 12.75], [4.68, 2.73, 1.31], [6.89, 6.45, 4.83], [2.49, 12.01, 7.68], [1.59, 7.58, 0.5], [10.73, 3.48, 0.84], [0.11, 10.52, 5.27]], "Te": [[7.5, 2.9, 5.5], [4.78, 13.3, 12.65], [8.56, 8.28, 1.61], [8.4, 9.0, 7.44], [5.55, 10.77, 0.98], [8.38, 2.85, 9.28], [7.66, 12.93, 4.96], [7.7, 0.76, 0.99], [7.15, 6.7, 9.61], [10.39, 1.0, 11.51], [12.59, 7.05, 5.46], [3.75, 5.63, 12.47], [11.57, 3.25, 7.17], [7.85, 7.38, 12.75]]}}, "density": {"method": "The volume that VASP's r²SCAN+rVV10 gave after the learned potential's quench.", "known_error": "It was about 4% under the measured density in 32 chalcogenide glasses and films.", "g_per_cm3": 4.09}, "thermal_conductivity": {"method": "Calculated by the harmonic theory of Allen and Feldman, in r²SCAN+rVV10 without spin, by our plane-wave PAW DFT code. That relaxed the cell's atoms again at its volume, to 0.003 eV/Å, and found its force constants by perturbation theory, at 300 eV and Γ. They were interpolated to 4×4×4 wavevectors. The long-ranged forces of the Born charges are left out in this cell, where the filled and empty levels at that k-point, which may be a defect's, lie within 0.5 eV, and the levels there are smeared by 0.05 eV. A mode's diffusivity sums its couplings to the others by the heat flux, and we gave that sum's delta function a Gaussian's standard deviation of 0.47 meV, which is four spacings of the lower half of the modes. The modes have Bose–Einstein statistics, and the structure is frozen at every temperature. Anharmonicity, the long free paths of sound waves, any electrons' heat and a film's interfaces are left out.", "known_error": "It usually reads low, and it failed its check on changes. For about 35 chalcogenide glasses and films at room temperature, it gave a median of about 0.75 of the measured value, and 0.6 to 1.15 for eight in ten. Most bulk selenides read about 0.7, as did Ge₂Sb₂Te₅, the best-measured film, while one laboratory's films and two Te-rich glasses mostly read high. It followed the changes among bulk Ge–Ga–Se glasses, but among like tellurides it did worse than assuming none. Other temperatures are unchecked, and many such glasses soften or crystallise below 600 K.", "at_300_k_w_per_m_k": 0.207, "along_x_y_and_z_at_300_k_w_per_m_k": [0.205, 0.21, 0.208], "by_temperature_w_per_m_k": {"100 K": 0.182, "150 K": 0.196, "200 K": 0.202, "250 K": 0.206, "300 K": 0.207, "400 K": 0.209, "500 K": 0.21, "600 K": 0.211}}, "run_times": ["r²SCAN+rVV10 relaxation, perturbation theory and Allen–Feldman sums in our DFT code (100 atoms): 727 s on 16 vCPUs (AMD EPYC)."]}